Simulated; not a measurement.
{"material": "amorphous Si₄₅Al₄₁Zr₁₄ oxide", "nominal_atomic_percent": {"Al": 14.67, "O": 64.22, "Si": 16.1, "Zr": 5.01}, "how_its_cells_were_made": "The learned potential PET-MAD-S 1.6 cooled 6 melts of about 100 atoms (starting temperature 4100 to 4400 K) at 90 to 96 K/ps, with its pressure corrected to DFT's, to 45% of their starting temperature, and then to 300 K in a few ps. VASP, in r²SCAN+rVV10 without spin, then relaxed each glass's atoms and volume at 0 K. Springs kept the hot anions from pairing. So fast a quench leaves more disorder than a real glass has, and the composition may really crystallise or unmix.", "cell": "Number 4 of 6. One cell's values scatter about the glass's.", "atoms_in_the_cell": {"Al": 14, "O": 63, "Si": 16, "Zr": 5}, "structure": {"method": "A learned potential's quench, last relaxed in r²SCAN+rVV10 by our DFT code.", "cubic_cell_side_angstrom": 10.778, "positions_angstrom": {"Al": [[2.87, 6.91, 7.24], [5.49, 2.28, 9.29], [4.47, 8.6, 1.63], [7.36, 4.6, 9.53], [6.06, 3.15, 5.02], [9.38, 3.64, 4.09], [10.33, 7.2, 0.32], [3.18, 3.12, 3.89], [8.88, 4.85, 1.63], [7.22, 10.07, 7.33], [8.41, 1.74, 9.15], [7.19, 7.44, 3.46], [0.56, 4.78, 10.45], [9.67, 0.36, 7.08]], "O": [[8.5, 5.01, 8.28], [9.83, 5.48, 0.29], [8.23, 10.65, 5.9], [5.53, 10.24, 7.23], [3.71, 8.59, 3.16], [5.51, 4.98, 9.24], [10.21, 7.53, 2.04], [3.44, 10.5, 9.33], [7.31, 9.14, 3.86], [2.79, 1.55, 0.21], [5.01, 3.06, 0.11], [7.09, 6.53, 10.21], [9.72, 8.05, 9.73], [2.3, 1.75, 4.59], [4.94, 2.8, 3.6], [7.7, 6.14, 2.05], [2.9, 2.94, 2.17], [7.83, 3.82, 5.04], [10.19, 9.48, 7.48], [8.71, 6.9, 4.36], [1.35, 1.46, 8.85], [4.79, 10.16, 0.82], [9.87, 7.13, 7.08], [5.16, 4.49, 5.67], [3.13, 5.04, 10.57], [5.87, 6.65, 4.26], [1.37, 2.92, 6.75], [8.75, 3.2, 2.39], [7.09, 2.88, 8.89], [1.73, 9.9, 4.33], [1.18, 6.53, 10.46], [3.87, 2.32, 8.7], [5.32, 5.49, 1.06], [2.14, 8.38, 6.81], [4.38, 10.27, 4.99], [5.88, 0.65, 9.71], [3.54, 0.39, 2.78], [6.66, 1.66, 1.68], [0.55, 7.07, 4.48], [0.49, 4.12, 8.88], [6.82, 6.29, 6.71], [7.71, 8.45, 7.94], [10.43, 4.6, 5.67], [8.28, 0.26, 8.31], [3.47, 6.95, 8.9], [7.69, 3.99, 0.42], [9.96, 9.53, 4.45], [5.46, 8.73, 9.48], [5.61, 1.74, 6.0], [10.51, 2.38, 4.38], [8.84, 0.58, 3.34], [8.82, 1.71, 0.04], [0.84, 1.11, 1.91], [2.23, 4.38, 4.6], [9.98, 5.12, 3.09], [0.82, 3.43, 0.69], [6.11, 7.89, 1.73], [3.15, 0.78, 6.81], [9.83, 2.05, 7.95], [4.54, 6.88, 6.68], [1.86, 5.56, 6.91], [0.48, 0.54, 6.15], [3.44, 7.65, 0.62]], "Si": [[3.3, 9.96, 3.84], [8.45, 10.14, 4.3], [2.88, 1.24, 9.36], [2.82, 6.66, 10.36], [5.54, 6.04, 5.67], [0.53, 2.71, 8.21], [6.55, 6.53, 0.97], [10.11, 6.74, 3.48], [4.69, 0.43, 6.24], [7.95, 2.45, 1.17], [4.68, 4.61, 10.64], [1.87, 1.4, 6.07], [1.28, 4.53, 5.86], [1.72, 2.27, 1.26], [9.36, 8.24, 8.18], [4.92, 10.17, 9.97]], "Zr": [[8.74, 5.54, 6.46], [0.12, 0.64, 3.68], [0.61, 8.65, 5.71], [4.68, 1.6, 1.79], [5.83, 7.12, 8.48]]}}, "density": {"method": "The volume that VASP's r²SCAN+rVV10 gave after the learned potential's quench.", "known_error": "It was 4% from the measured density (root mean square) in 45 oxide glasses and dense films.", "g_per_cm3": 3.04}, "thermal_conductivity": {"method": "Calculated by the harmonic theory of Allen and Feldman, in r²SCAN+rVV10 without spin, by our plane-wave PAW DFT code. That relaxed the cell's atoms again at its volume, to 0.003 eV/Å, and found its force constants by perturbation theory, at 500 eV and Γ. They were interpolated to 4×4×4 wavevectors, with the long-ranged forces of the Born charges. A mode's diffusivity sums its couplings to the others by the heat flux, and we gave that sum's delta function a Gaussian's standard deviation of 1.5 meV, which is four spacings of the lower half of the modes. The modes have Bose–Einstein statistics, and the structure is frozen at every temperature. Anharmonicity, the long free paths of sound waves, any electrons' heat and a film's interfaces are left out.", "known_error": "It usually reads low, and it failed its check on films. For about 55 bulk oxide glasses at room temperature, it gave a median 0.8 of the measured value, and 0.65 to 1.1 for eight in ten. About a quarter of those were measured as diffusivities, which we multiplied by our own heat capacities. For 19 oxide and nitride films the median was 0.8 too, but that range was 0.5 to 1.6, and it predicted the changes between one laboratory's films no better than assuming none. In–Zn and In–Ga–Zn oxides read 0.45 to 0.75, and no oxide of Hf or Zr could be checked. Other temperatures are nearly unchecked, and the cold values can be much lower still, as Si₃N₄'s was at 100 K.", "at_300_k_w_per_m_k": 0.899, "along_x_y_and_z_at_300_k_w_per_m_k": [0.914, 0.837, 0.944], "by_temperature_w_per_m_k": {"100 K": 0.418, "150 K": 0.601, "200 K": 0.732, "250 K": 0.828, "300 K": 0.899, "400 K": 0.994, "500 K": 1.05, "600 K": 1.09}}, "dielectric_response": {"method": "Perturbation theory in r²SCAN+rVV10 by our DFT code, on a shifted 2×2×2 mesh, with the ions' part from the harmonic modes at Γ. One soft mode can dominate that part in a cell.", "known_error": "These weren't themselves checked against measurements. In 356 oxide cells both constants were a median 2% above those of a method in VASP, whose static constant erred by about 25% against measured oxides. That one was 1.6 to 1.8 times too high for five of nine films with much La or Zr, and only 0.4 to 0.6 of the four highest measured constants, those of Nb₂O₅, SrTa₂O₆, LaLuO₃ and a bismuth borate.", "electronic_dielectric_constant": 2.72, "static_dielectric_constant": 7.39, "mean_born_charges_e": {"Al": 2.8, "O": -1.81, "Si": 3.25, "Zr": 4.54}}, "run_times": ["r²SCAN+rVV10 relaxation, perturbation theory with a field and Allen–Feldman sums in our DFT code (98 atoms): 351 s on 16 vCPUs (AMD EPYC)."]}